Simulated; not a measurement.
{"formula": "Bi3SbTe6", "space_group": "P2_1/m", "property": "effective masses", "method": {"name": "r²SCAN+rVV10 without spin–orbit coupling or phonons, as the bare bands' conductivity masses, averaged over each edge's carriers at 300 K", "program": "The DFT code and BoltzTraP2 26.3.1"}, "notes": ["The layers lie in the bc plane.", "A carrier's mass is the harmonic mean over directions.", "The distance to the next band is the least at one k-point, among the states within 0.1 eV of the edge.", "Spin–orbit coupling on its heavy atoms can change the masses markedly.", "Coordinates of k are in the reciprocal axes of the conventional cell.", "The remaining notes are on the crystal's structure and ground state.", "The ground state's band edges weren't searched for again with spin–orbit coupling, so its gap with that may be too wide. The ground state's two gaps alone don't show whether spin–orbit coupling has inverted the bands.", "Without spin–orbit coupling, the gap in r²SCAN+rVV10 of a compound of Pb, Bi or Po can be far wider than the real one, as it is in PbTe and Bi₂Te₃.", "With spin–orbit coupling a gap in r²SCAN+rVV10 is usually too narrow, unless the bands are inverted, so it needn't be nearer the real one than the gap without."], "caution": "Some of these results are doubtful; see the notes after them.", "values": {"electron_mass_mₑ": 0.23, "electron_masses_by_direction_mₑ": {"along b": 0.099, "at 14° from the normal to the bc plane": 0.44, "at 14° from c": 1.6}, "electron_mass_within_layers_mₑ": 0.18, "electron_density_of_states_mass_mₑ": 0.6, "effective_density_of_conduction_states_at_300_K_per_cm3": 1.2e+19, "conduction_bottom_at": "near k = (0, 0, 0.17)", "distance_to_the_next_conduction_band_eV": 0.18, "hole_mass_mₑ": 0.81, "hole_masses_by_direction_mₑ": {"at 4° from a": 0.43, "along b": 1.2, "at 4° from the normal to the ab plane": 1.9}, "hole_mass_within_layers_mₑ": 1.2, "hole_density_of_states_mass_mₑ": 2.0, "effective_density_of_valence_states_at_300_K_per_cm3": 7e+19, "valence_top_at": "near k = (0.49, 0.15, −0.39)", "distance_to_the_next_valence_band_eV": 0.04}, "structure": {"cell": {"a": 13.019, "b": 4.34, "c": 13.323, "beta": 109.01}, "sites": [["Bi", "2e", 0.0502, 0.25, 0.3321], ["Bi", "2e", 0.424, 0.25, 0.8574], ["Bi", "2e", 0.6513, 0.25, 0.5651], ["Sb", "2e", 0.816, 0.25, 0.0295], ["Te", "2e", 0.0264, 0.25, 0.8834], ["Te", "2e", 0.2411, 0.25, 0.2613], ["Te", "2e", 0.388, 0.25, 0.0692], ["Te", "2e", 0.4337, 0.25, 0.6124], ["Te", "2e", 0.7548, 0.25, 0.2152], ["Te", "2e", 0.8688, 0.25, 0.5078]], "relaxed_in": "r²SCAN+rVV10", "starting_structure": "a calculated one from the Alexandria database"}, "ground_state": {"method": "r²SCAN+rVV10", "program": "dft", "energy_above_hull_meV_per_atom": 43, "magnetic_order": "none"}, "notes_on_the_results": {"notes": ["Spin–orbit coupling may invert these bands, which would make these masses false."], "on_the_method": {"known_error": "Spin–orbit coupling takes much of this crystal's gap, so these masses can be far off, which our tests don't cover."}}, "run_times": {"this_property": ["r²SCAN+rVV10 single point with band energies, 7 runs (20 atoms, 36 k-points): from 15 s (bands at 2 k-points) to 2.0 min (bands at 320 k-points) on 16 vCPUs (AMD EPYC), summing to 7.9 min.", "BoltzTraP2, band interpolation and Boltzmann transport (20 atoms, 9 bands, 662 irreducible k-points): 19 s on 4 vCPUs (AMD EPYC).", "Together these used 2.1 vCPU-hours."]}}